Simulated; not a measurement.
{"formula": "Ag2HgGeS4", "space_group": "I-42m", "property": "point defect", "of": {"defect": "Hg on Ge's site"}, "method": {"name": "HSE06 supercell at one k-point, with the atoms held where r²SCAN left them after a search in PBEsol, and corrected for its size", "program": "VASP 6.6.1, with our DFT code for the band gap and the permittivities, and pydefect 0.10.1 for the correction"}, "notes": ["Charges from +2 to −2 were calculated, in a supercell of 48 atoms whose images lie 10.6 Å apart. There, at one mean-value k-point, away from Γ, VASP relaxed 18 defect structures with PBEsol, and then, with r²SCAN, the best at each charge that the defect held. A relaxation stops, often at its first step in the second functional, once it is predicted to gain under 4 meV more in the first or 8 meV in the second, and that gain is counted. One that runs out of steps may have up to 50 meV left. The size correction (after Kumagai and Oba) uses a static permittivity of 10.2 to 15.4 by axis, from our DFT code's perturbation theory with r²SCAN. That functional gives this crystal a direct gap of only 0.55 eV, so the permittivity is a rough one, from a coarse k-mesh that avoids the points of high symmetry.", "Only the nearest neighbours are listed, so longer bonds may be left out.", "The remaining notes are on the crystal's structure and ground state.", "r²SCAN puts Cu's and Ag's filled d levels too high, so such a compound's gap is typically 0.6 to 1.1 eV too narrow, and can close."], "caution": "Some of these results are doubtful; see the notes after them.", "structure": {"cell": {"a": 5.627, "c": 11.701}, "sites": [["Ag", "4d", 0, 0.5, 0.25], ["Hg", "2a", 0, 0, 0], ["Ge", "2b", 0, 0, 0.5], ["S", "8i", 0.2232, 0.2232, 0.3837]], "relaxed_in": "r²SCAN", "starting_structure": "a calculated one from the Alexandria database"}, "values": {"host_band_gap_eV": 1.23, "stable_charges": null, "transition_levels": [{"charges": "+1/-1", "above_valence_band_eV": null, "below_conduction_band_eV": null}, {"charges": "-1/-2", "above_valence_band_eV": 0.68, "below_conduction_band_eV": 0.54}]}, "ground_state": {"method": "r²SCAN", "program": "our DFT code", "energy_above_hull_meV_per_atom": 11, "magnetic_order": "none"}, "notes_on_the_results": {"notes": ["VASP then ran HSE06 on four of the defect's structures and on the perfect cell, with the atoms held. Those are the states that were stable in r²SCAN or might become so, and the hybrid hasn't tested any other charge. The valence-band top is the perfect cell's highest level, moved by r²SCAN's step from its k-point to the true top, and the gap of 1.2 eV is HSE06's by our DFT code. These values leave out spin–orbit coupling, which narrows the ground state's gap by 0.03 eV.", "The study in r²SCAN has these doubts. The closed shell at a charge of 0 came out unstable beside a stable open one, from whose structure it wasn't started. So a lower form or spin of it may have been missed, and its energy and levels aren't settled. That charge may be the lowest in mid-gap, so the energy there isn't settled. The hybrid ran only on its structures, so a level beside a charge of 0 isn't settled here either.", "As the Fermi level rises through the gap, the defect's charge seems to go from +1 to −1, then −2. (+1/−1) isn't settled, and came out 0.58 eV above the valence-band top and 0.64 eV below the conduction-band bottom. It takes more than one electron at once, but there the charge 0 lies 0.06 eV higher, so near that a negative U isn't shown. (−1/−2) lies 0.68 eV above the valence-band top and 0.54 eV below the conduction-band bottom.", "Counting from the valence-band top, the study from r²SCAN's energies, in the same gap, has (+1/−2) at 0.69 eV. Not all of that study's levels are settled.", "At a charge of −2, it has 4 S at 2.55 Å, where Ge had 4 S at 2.24 Å. At a charge of −1, with one unpaired electron and 47% of the atoms' spin on six S and two Ag, it has 4 S at 2.54 Å, where Ge had 4 S at 2.24 Å. At a charge of +1, with one unpaired electron and 47% of the atoms' spin on two S, it has 2 S at 2.36 Å, where Ge had 4 S at 2.24 Å (of which 2 S are now 3.03 Å away), and lies 1.4 Å off the site, and 4 S atoms have moved 0.7 to 0.8 Å off their sites, and two S have formed a bond of 2.04 Å.", "At a charge of −1 a carrier has a wide orbital, which in so small a cell gains up to 0.12 eV too much by exchange with itself, so it may be bound that much less.", "The remaining notes are on the crystal's structure and ground state.", "The crystal lies 11 meV per atom above another structure of this formula, one from the Materials Project in space group Pc."], "on_the_method": {"known_error": "This sort of defect wasn't checked systematically, but donors' levels deeper than 0.1 eV were 0.3 eV from measured ones on average, and anion vacancies' 0.5 eV."}}, "run_times": {"this_property": ["Our DFT code, HSE06 single point with band energies (8 atoms, 75 k-points, bands at 3 k-points): 53 s on 16 vCPUs (AMD EPYC).", "Our DFT code, r²SCAN single point with band energies (8 atoms, 5×5×5 k-mesh, bands at 4 k-points): 11 s on 4 vCPUs (AMD EPYC).", "Our DFT code, r²SCAN DFPT permittivity and Born charges with their ground state (8 atoms, 75 k-points): 4.5 min on 4 vCPUs (AMD EPYC).", "Our DFT code, r²SCAN DFPT Γ-point phonons with their ground state (8 atoms, 75 k-points): 8.2 min on 16 vCPUs (AMD EPYC).", "pydefect, finite-size charge corrections, 21 runs: 2 to 3 s each on 4 vCPUs (AMD EPYC), summing to 47 s.", "Its runs, timed or not, include those on the perfect crystal, and the semilocal search for the defect's structures."]}}